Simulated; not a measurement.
{"formula": "CmMnSbO", "space_group": "P4/nmm", "property": "relaxed structure and formation energy", "method": {"name": "r²SCAN", "program": "dft", "known_error": "On compounds of Pa to Cm in our tests, with or without rVV10, it missed over 50 measured formation enthalpies by 0.07 to 0.08 eV per atom and 147 volumes by 2.2% on average."}, "notes": ["DFT took every step of the relaxation. No distortion of lower symmetry was looked for, except any that an order of spins or orbitals brings, so the crystal may be unstable against one.", "The values with spin–orbit coupling rest on a further run, with no atom moved and the spins started along c. All the others leave it out. With Pa to Cm we haven't tested the coupling's effect on the formation energy against measurement, and it can differ much between functionals and between programs.", "The hull is built from a list of measured and predicted phases of these elements, in the same method. Most of those were relaxed by a learned potential and then loosely by DFT, which in a few left the potential's cell as it was.", "In our tests the cohesive energies of 22 transition metals missed by 0.4 eV per atom on average, and a compound carries its elements' errors in proportion.", "In our tests the cohesive energies of Th to Cm missed by up to 1 eV per atom.", "The density takes Cm's mass number as 247.", "Our list of phases has no other structure of this formula, so none was compared.", "Nearly all the compounds of Cm from which the hull is built are copies of like elements' compounds, so a missing competing phase is likelier than usual.", "Curium has no stable isotope, so this crystal is radioactive.", "r²SCAN can choose the wrong magnetic order, or give one to a crystal that really has none."], "caution": "Some of these results are doubtful; see the notes after them.", "structure": {"origin_choice": 2, "cell": {"a": 4.138, "c": 9.503}, "sites": [["Cm", "2c", 0.25, 0.25, 0.3833], ["Mn", "2a", 0.75, 0.25, 0], ["Sb", "2c", 0.25, 0.25, 0.8153], ["O", "2b", 0.75, 0.25, 0.5]], "relaxed_in": "r²SCAN", "before_relaxation": {"source": "a guess, made by putting other elements into another crystal's structure, with its cell estimated from like compounds, by learned potentials and a fit to DFT's volumes", "space_group": "P4/nmm", "origin_choice": 2, "cell": {"a": 4.132, "c": 9.831}, "sites": [["Cm", "2c", 0.25, 0.25, 0.3903], ["Mn", "2a", 0.75, 0.25, 0], ["Sb", "2c", 0.25, 0.25, 0.806], ["O", "2b", 0.75, 0.25, 0.5]]}}, "values": {"formation_energy_eV_per_atom": -1.847, "energy_above_hull_meV_per_atom": 0, "cohesive_energy_eV_per_atom": 4.95, "band_gap_eV": 0.5, "gap_is_direct": false, "least_direct_gap_eV": 0.91, "density_g_per_cm3": 8.98, "volume_Å3_per_atom": 20.34, "magnetic_order": "antiferromagnetic", "kind_of_order_is_decided_in_this_method": false, "net_moment_μB_per_formula_unit": 0.0, "formation_energy_with_spin_orbit_eV_per_atom": -1.83, "band_gap_with_spin_orbit_eV": 0.41, "dimensions_of_bonding": 3, "is_polar": false, "nearest_neighbours_Å": {"Cm–O": 2.35, "Mn–Sb": 2.71}, "neighbours": {"Cm": "4 O at 2.35 Å and 4 Sb at 3.48 Å [1 more Sb at 4.11 Å]", "Mn": "4 Sb at 2.71 Å and 4 Mn at 2.93 Å", "Sb": "4 Mn at 2.71 Å and 4 Cm at 3.48 Å [1 more Cm at 4.11 Å]", "O": "4 Cm at 2.35 Å [OCm₄ tetrahedron, angles 103 to 124°]"}, "shortest_distances_of_other_pairs_Å": {"Cm–Cm": 3.67}, "lowest_mixture_of_other_formulas": [{"formula": "Cm2SbO2", "space_group": "I4/mmm", "share_of_atoms": 0.625, "formation_energy_eV_per_atom": -2.753, "structure_is_by_analogy": true}, {"formula": "Mn2Sb", "space_group": "P4/nmm", "share_of_atoms": 0.375, "formation_energy_eV_per_atom": -0.169, "structure_is_from": "the Materials Project"}], "energy_above_that_mixture_meV_per_atom": -63}, "notes_on_the_results": {"notes": ["Through its 4 O, Cm shares edges with 4 Cm, and corners with 4 Cm (Cm–O–Cm 124°). That count leaves out Mn and Sb.", "The formation energy is relative to antiferromagnetic distorted double hcp Cm, antiferromagnetic δ-Mn (lower in r²SCAN than its usual form), rhombohedral Sb and O₂ molecules.", "The relaxed crystal is itself among the listed phases, one built by analogy with a form of SmMnSbO.", "The band gap is indirect, from Γ to M. The least direct gap lies at Γ.", "Without a U, the gap in r²SCAN of a compound with moments on an open d shell can be several times too narrow.", "Its orders lie further apart than couplings of spins could put them, mostly by their fillings of the 5f orbitals, so the order is in doubt."]}, "run_times": {"relaxation_and_ground_state": ["r²SCAN single point, 12 runs (spin-polarised): from 34 s (8 atoms, 64 k-points) to 2.0 min (16 atoms, 98 k-points, light settings) on 4 vCPUs (Intel Xeon), summing to 14 min.", "r²SCAN single point, 6 runs (16 atoms, spin-polarised, light settings): from 9 s (108 k-points) to 46 s (98 k-points) on 16 vCPUs, summing to 2.9 min.", "r²SCAN relaxation, 2 runs (8 atoms, spin-polarised): 30 s (100 k-points, 6 steps) and 2.3 min (256 k-points, 7 steps) on 16 vCPUs.", "r²SCAN single point with band energies (8 atoms, 252 k-points, bands at 153 k-points, spin-polarised): 19 s on 16 vCPUs (AMD EPYC).", "r²SCAN single point with band energies, 2 runs (8 atoms, spin-polarised): 60 s (72 k-points, bands at 13 k-points) and 2.0 min (252 k-points, bands at 15 k-points) on 4 vCPUs (Intel Xeon).", "r²SCAN+SOC single point with band energies (8 atoms, 72 k-points, bands at 13 k-points): 1.8 min on 16 vCPUs (Intel Xeon).", "Together these used 3.2 vCPU-hours."]}}